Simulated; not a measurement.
{"formula": "BaPt2Sb2", "space_group": "P2_1/m", "property": "electric field gradients and quadrupole couplings", "method": {"name": "r²SCAN", "program": "dft", "known_error": "These runs use's own PAW data, which differ from the ground state's."}, "notes": ["The gradients are for atoms at rest. Vzz is the tensor's principal value of largest size. A coupling is the size of eQVzz/h, for the isotope's tabulated quadrupole moment Q (Stone, IAEA, INDC(NDS)-0833, 2021). A site's number counts its element's sites in the structure's order.", "Spin–orbit coupling is left out, which can move the gradients at and beside Pt and Sb. In our tests it moved some heavy elements' by next to nothing, and Bi's in Bi₂Se₃ by over half."], "caution": "Some of these results are doubtful; see the notes after them.", "values": {"sites": {"Ba": {"Vzz_1e21_V_per_m2": 2.81, "asymmetry": 0.78, "isotope": "137Ba", "quadrupole_coupling_size_MHz": 16.0, "highest_NQR_line_MHz": 8.79}, "Pt1": {"Vzz_1e21_V_per_m2": 2.44, "asymmetry": 0.61, "Vzz_axis": "along a"}, "Pt2": {"Vzz_1e21_V_per_m2": -6.04, "asymmetry": 0.63, "Vzz_axis": "along b"}, "Sb1": {"Vzz_1e21_V_per_m2": 4.51, "asymmetry": 0.22, "isotope": "121Sb", "quadrupole_coupling_size_MHz": 59.2, "highest_NQR_line_MHz": 17.6}, "Sb2": {"Vzz_1e21_V_per_m2": -18.8, "asymmetry": 0.21, "isotope": "121Sb", "quadrupole_coupling_size_MHz": 247, "highest_NQR_line_MHz": 73.4}}}, "structure": {"cell": {"a": 4.845, "b": 4.772, "c": 10.535, "beta": 91.45}, "sites": [["Ba", "2e", 0.2439, 0.25, 0.246], ["Pt", "2e", 0.2542, 0.25, 0.6191], ["Pt", "2e", 0.8054, 0.25, 0.0026], ["Sb", "2e", 0.2877, 0.25, 0.8801], ["Sb", "2e", 0.7495, 0.25, 0.5006]], "relaxed_in": "r²SCAN", "starting_structure": "a calculated one from the Open Quantum Materials Database"}, "ground_state": {"method": "r²SCAN", "program": "dft", "energy_above_hull_meV_per_atom": 0, "magnetic_order": "none"}, "notes_on_the_results": {"notes": ["At Pt1, a coarser mesh of k-points changes the gradient by 6%.", "By Löwdin's projections in the DFT code, Pt1's d orbitals hold 9.08 electrons, and dxy + dx²−y² − (dxz + dyz)/2 − dz² is +0.04, with z along the axis of Vzz; Pt2's d orbitals hold 9.12 electrons, and dxy + dx²−y² − (dxz + dyz)/2 − dz² is +0.03, with z along the axis of Vzz. These counts move charge from anions to cations, so they compare only between sites with like neighbours, and to about 0.03 electron. A positive imbalance makes Vzz more positive, but uneven p orbitals, which aren't counted, often outweigh it.", "The gradient at Pt1 and Pt2 is what is left of large parts that cancel.", "At Ba, Sb1 and Sb2, a coarser mesh of k-points may change the gradient by up to a quarter, or by 0.04 × 10²¹ V/m² where it is small.", "We haven't compared a gradient at Pt1 and Pt2 with measurement, so the known error doesn't cover it."]}, "run_times": {"this_property": ["r²SCAN single point with electric field gradients (10 atoms, 1,620 k-points): 84 s on 16 vCPUs (Intel Xeon).", "r²SCAN single point with electric field gradients on a coarser k-mesh as a check (10 atoms, 756 k-points): 2.6 min on 4 vCPUs (Intel Xeon).", "r²SCAN single point (10 atoms, 360 k-points): 17 s on 16 vCPUs (AMD EPYC).", "Together these used 37 vCPU-minutes."]}}